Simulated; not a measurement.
{"formula": "Cs2K2HgBi2", "space_group": "R-3m", "property": "effective masses", "method": {"name": "r²SCAN+rVV10 without spin–orbit coupling or phonons, as the bare bands' conductivity masses, averaged over each edge's carriers at 300 K", "program": "The DFT code and BoltzTraP2 26.3.1"}, "notes": ["A carrier's mass is the harmonic mean over directions.", "The distance to the next band is the least at one k-point, among the states within 0.1 eV of the edge.", "Spin–orbit coupling on its heavy atoms can change the masses markedly.", "Coordinates of k are in the reciprocal axes of the conventional cell.", "The remaining notes are on the crystal's structure and ground state.", "The ground state's two gaps alone don't show whether spin–orbit coupling has inverted the bands.", "Without spin–orbit coupling, the gap in r²SCAN+rVV10 of a compound of Pb, Bi or Po can be far wider than the real one, as it is in PbTe and Bi₂Te₃.", "With spin–orbit coupling a gap in r²SCAN+rVV10 is usually too narrow, unless the bands are inverted, so it needn't be nearer the real one than the gap without."], "caution": "Some of these results are doubtful; see the notes after them.", "values": {"electron_mass_mₑ": 0.27, "electron_masses_by_direction_mₑ": {"in the ab plane": 0.27, "along c": 0.28}, "electron_density_of_states_mass_mₑ": 0.26, "effective_density_of_conduction_states_at_300_K_per_cm3": 3.4e+18, "conduction_bottom_at": "Γ", "distance_to_the_next_conduction_band_eV": 1.43, "hole_mass_mₑ": 1.4, "hole_masses_by_direction_mₑ": {"in the ab plane": 1.7, "along c": 1.0}, "hole_density_of_states_mass_mₑ": 3.6, "effective_density_of_valence_states_at_300_K_per_cm3": 1.7e+20, "valence_top_at": "zone-boundary point k = (0.5, 0, 0.5)", "distance_to_the_next_valence_band_eV": 0.1}, "structure": {"cell": {"a": 6.173, "c": 32.476}, "sites": [["Cs", "6c", 0, 0, 0.2039], ["K", "6c", 0, 0, 0.3791], ["Hg", "3a", 0, 0, 0], ["Bi", "6c", 0, 0, 0.0841]], "relaxed_in": "r²SCAN+rVV10", "starting_structure": "a calculated one from the Open Quantum Materials Database"}, "ground_state": {"method": "r²SCAN+rVV10", "program": "dft", "energy_above_hull_meV_per_atom": 25, "magnetic_order": "none"}, "notes_on_the_results": {"notes": ["Spin–orbit coupling may invert these bands, which would make these masses false.", "With spin–orbit coupling the valence top is at Γ, so the holes' masses may differ from these."], "on_the_method": {"known_error": "Spin–orbit coupling takes much of this crystal's gap, so these masses can be far off, which our tests don't cover."}}, "run_times": {"this_property": ["r²SCAN+rVV10 single point with band energies, 2 runs (7 atoms, 64 k-points): 12 s (bands at 16 k-points) and 13 s (bands at 28 k-points) on 4 vCPUs (Intel Xeon).", "r²SCAN+rVV10 single point with band energies, 4 runs (7 atoms, 64 k-points): from 10 s (bands at 169 k-points) to 25 s (bands at 320 k-points) on 16 vCPUs (Intel Xeon), summing to 56 s.", "BoltzTraP2, band interpolation and Boltzmann transport (7 atoms, 3 bands, 336 irreducible k-points): 11 s on 4 vCPUs (Intel Xeon).", "Together these used 17 vCPU-minutes."]}}